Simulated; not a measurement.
{"material": "amorphous Ti₅₂Ga₄₈ oxide", "family": "optical oxide films and glasses", "design": {"base": "Ti", "second": "Ga", "second_percent": 48, "third": null, "third_percent": 0, "fourth": null, "fourth_percent": 0}, "nominal_atomic_percent": {"Ga": 17.39, "O": 63.77, "Ti": 18.84}, "method": "One cell of this glass, which learned potentials quenched from the melt and DFT then relaxed. One cell's values scatter about the glass's. Springs kept the hot anions from pairing. So fast a quench leaves more disorder than a real glass has, and the composition may really crystallise or unmix. VASP then calculated the cells in r²SCAN+rVV10 at one k-point, without spin. A cell counts as relaxed if no force is over 0.15 eV/Å. A learned potential proposes how the ions follow a strain or a field, and directions in which it slides are pinned. That can leave one cell's modulus a fifth too high. The moduli are Voigt's averages, an upper bound. Neighbours are counted within 1.32 times the cation's usual distance to its three nearest anions, and their means are over the cations. The mean bond length averages each kind of bond's median. The formation energy is from the elements' crystals and molecules, whose runs had their own cutoff and k-meshes, with no correction. The electrons' responses are plain r²SCAN's. The spectrum is of independent electrons on a finer mesh, with the empty bands raised by HSE06's shift. Tauc's line is fitted where α is 30,000 to 200,000 per cm, and no gap is given where it ends well below the cells' lowest transitions. The index is at 633 nm, from ε∞ in a finite field, with that spectrum's dispersion.", "check_against_measurements": {"summary": "Against measurements on dense films and bulk glasses of oxides and oxynitrides, this method's mean error, and its root-mean-square error in a change, were: density 1% low and 5% (45 cases); Young's modulus 18% low and 21% (29 cases); index 1% high and 3% (34 cases); dielectric constant κ 3% low and 37% (76 cases); Tauc gap 13% low and 23% (31 cases, and 1 with no value). Over amorphous materials of all sorts, they were 1% high and 2% for 50 bond lengths, and 1% high and 13% for 53 coordination numbers. No formation energy or thermal conductivity was compared.", "properties": {"density": {"bar": "met", "least_change_taken_as_resolved": "12%"}, "Young's modulus": {"bar": "missed, with an error in a change of 21% (23% among films), against a bar of 11% and 64% for predicting no change", "least_change_taken_as_resolved": "26%"}, "refractive index": {"bar": "missed, with an error in a change of 4.1% among films, against a bar of 3.5% and 19% for predicting no change", "least_change_taken_as_resolved": "7%"}, "dielectric constant κ": {"bar": "missed, with an error in a change of 37% (45% among films), against a bar of 15% and 90% for predicting no change", "least_change_taken_as_resolved": "57%"}, "Tauc gap": {"bar": "missed, with an error in a change of 23%, against a bar of 9% and 39% for predicting no change", "least_change_taken_as_resolved": "26%"}, "mean bond length": {"bar": "missed, with an error in a change of 2.7% among films, against a bar of 2% and 22% for predicting no change", "least_change_taken_as_resolved": "4%"}, "mean coordination number": {"bar": "missed, with an error in a change of 13% (15% among films), against a bar of 10% and 69% for predicting no change", "least_change_taken_as_resolved": "17%"}}}, "atoms_in_the_cell": {"Ga": 18, "O": 65, "Ti": 19}, "density_g_per_cm3": 4.507, "youngs_modulus_gpa": 118.572, "mean_coordination": 5.189, "mean_bond_length_angstrom": 1.923, "formation_energy_ev_per_atom": -2.722, "bulk_modulus_gpa": 118.812, "shear_modulus_gpa": 44.453, "failures": [], "structure_from_the_learned_potential": {"cubic_cell_side_angstrom": 10.584, "positions_angstrom": {"Ga": [[8.577, 2.63, 4.11], [7.014, 3.624, 9.377], [3.668, 6.507, 5.46], [8.709, 5.483, 3.009], [3.194, 5.793, 2.22], [6.372, 2.103, 6.41], [6.062, 0.177, 4.207], [1.707, 5.6, 8.179], [3.711, 3.574, 10.223], [2.095, 1.229, 7.772], [4.05, 3.888, 7.437], [8.808, 7.36, 5.21], [5.839, 4.424, 1.888], [0.17, 4.918, 0.749], [9.282, 4.779, 7.182], [7.195, 1.294, 1.2], [6.573, 5.04, 5.199], [1.314, 7.675, 10.295]], "O": [[2.337, 7.402, 8.669], [5.288, 8.291, 7.339], [1.851, 0.277, 4.91], [3.489, 10.468, 1.776], [5.585, 3.778, 6.182], [5.482, 6.515, 5.061], [10.56, 3.122, 0.615], [5.899, 0.498, 10.144], [8.554, 1.904, 2.329], [7.141, 4.343, 3.482], [3.991, 4.471, 1.195], [6.994, 1.693, 4.742], [4.315, 0.274, 4.87], [6.468, 7.138, 9.608], [6.751, 4.829, 0.321], [3.097, 8.213, 6.018], [7.771, 7.074, 3.577], [10.2, 8.632, 9.506], [5.735, 8.463, 1.51], [9.984, 3.142, 8.409], [2.675, 5.87, 4.038], [1.376, 1.451, 9.442], [10.282, 6.461, 3.932], [5.157, 3.56, 8.982], [9.073, 5.52, 1.208], [0.419, 9.404, 7.036], [1.777, 8.714, 3.474], [5.212, 6.068, 2.569], [1.39, 1.246, 2.248], [9.974, 1.211, 4.268], [8.148, 7.845, 0.541], [0.158, 7.778, 1.29], [4.535, 8.828, 9.894], [3.904, 2.399, 3.451], [7.442, 9.429, 8.67], [8.895, 0.157, 6.385], [6.625, 9.14, 4.864], [8.384, 8.166, 6.849], [10.425, 0.426, 0.49], [3.058, 10.277, 7.896], [8.86, 3.208, 5.969], [3.304, 2.273, 6.695], [3.367, 1.914, 0.383], [2.091, 9.411, 0.077], [9.81, 4.035, 3.595], [9.919, 8.819, 4.743], [5.831, 2.642, 1.374], [7.922, 10.226, 0.489], [7.407, 2.38, 7.903], [3.279, 5.467, 6.89], [1.666, 3.289, 4.668], [2.893, 7.222, 1.094], [8.196, 5.05, 8.742], [9.769, 9.713, 2.468], [0.765, 5.886, 9.915], [9.282, 0.612, 8.716], [6.142, 0.395, 7.176], [2.62, 4.031, 8.823], [1.38, 4.967, 2.168], [4.291, 8.453, 3.526], [0.575, 1.43, 6.727], [0.341, 5.5, 6.93], [5.961, 0.434, 2.423], [7.978, 2.206, 10.241], [8.194, 5.682, 5.866]], "Ti": [[0.191, 8.16, 3.112], [2.832, 1.884, 4.861], [10.201, 0.948, 2.407], [9.43, 1.872, 7.115], [6.525, 8.808, 10.4], [3.85, 8.789, 1.035], [10.128, 2.04, 9.887], [7.823, 6.16, 10.259], [1.917, 0.608, 0.56], [6.685, 9.194, 6.793], [3.139, 9.391, 4.632], [9.481, 9.172, 0.601], [3.618, 8.653, 8.12], [7.198, 0.704, 8.991], [4.42, 1.523, 1.959], [10.559, 10.411, 5.483], [0.931, 4.781, 3.956], [9.493, 9.374, 7.932], [5.902, 7.574, 3.341]]}}, "structure_relaxed_by_dft": {"cubic_cell_side_angstrom": 10.569, "positions_angstrom": {"Ga": [[8.563, 2.632, 4.102], [7.008, 3.621, 9.36], [3.657, 6.53, 5.466], [8.692, 5.466, 2.998], [3.184, 5.784, 2.222], [6.335, 2.088, 6.401], [6.069, 0.167, 4.195], [1.707, 5.594, 8.163], [3.707, 3.552, 10.207], [2.107, 1.247, 7.776], [4.048, 3.898, 7.425], [8.809, 7.337, 5.192], [5.823, 4.419, 1.891], [0.181, 4.894, 0.75], [9.276, 4.754, 7.156], [7.181, 1.292, 1.191], [6.55, 5.037, 5.189], [1.312, 7.672, 10.28]], "O": [[2.336, 7.408, 8.652], [5.275, 8.247, 7.339], [1.853, 0.284, 4.914], [3.485, 10.454, 1.812], [5.564, 3.771, 6.165], [5.47, 6.527, 5.053], [10.563, 3.088, 0.649], [5.877, 0.536, 10.112], [8.537, 1.909, 2.321], [7.125, 4.323, 3.481], [3.974, 4.452, 1.196], [6.994, 1.683, 4.74], [4.31, 0.284, 4.844], [6.453, 7.104, 9.571], [6.741, 4.828, 0.318], [3.096, 8.242, 6.004], [7.753, 7.06, 3.557], [10.19, 8.62, 9.496], [5.741, 8.446, 1.506], [9.969, 3.141, 8.406], [2.659, 5.872, 4.052], [1.368, 1.438, 9.443], [10.261, 6.47, 3.951], [5.153, 3.55, 8.969], [9.064, 5.504, 1.197], [0.428, 9.381, 7.023], [1.757, 8.733, 3.449], [5.191, 6.061, 2.573], [1.392, 1.243, 2.265], [9.961, 1.198, 4.26], [8.138, 7.828, 0.522], [0.157, 7.769, 1.285], [4.537, 8.819, 9.902], [3.898, 2.426, 3.445], [7.421, 9.404, 8.65], [8.892, 0.149, 6.389], [6.595, 9.1, 4.851], [8.382, 8.146, 6.835], [10.408, 0.417, 0.497], [3.096, 10.291, 7.892], [8.857, 3.191, 5.964], [3.311, 2.275, 6.674], [3.376, 1.888, 0.385], [2.106, 9.41, 0.083], [9.8, 4.037, 3.606], [9.883, 8.838, 4.723], [5.825, 2.636, 1.375], [7.897, 10.215, 0.462], [7.396, 2.369, 7.887], [3.283, 5.489, 6.904], [1.654, 3.284, 4.667], [2.88, 7.218, 1.09], [8.19, 5.046, 8.72], [9.719, 9.699, 2.458], [0.757, 5.871, 9.885], [9.276, 0.606, 8.713], [6.144, 0.366, 7.15], [2.604, 4.003, 8.805], [1.37, 4.982, 2.184], [4.263, 8.439, 3.483], [0.582, 1.433, 6.723], [0.359, 5.469, 6.887], [5.958, 0.42, 2.409], [7.985, 2.211, 10.226], [8.171, 5.669, 5.859]], "Ti": [[0.177, 8.156, 3.098], [2.828, 1.892, 4.849], [10.181, 0.963, 2.393], [9.42, 1.855, 7.11], [6.515, 8.77, 10.369], [3.854, 8.775, 1.08], [10.101, 2.041, 9.878], [7.824, 6.148, 10.236], [1.917, 0.607, 0.569], [6.669, 9.149, 6.788], [3.132, 9.396, 4.606], [9.462, 9.17, 0.605], [3.626, 8.656, 8.142], [7.187, 0.699, 8.978], [4.415, 1.524, 1.969], [10.559, 10.396, 5.463], [0.933, 4.789, 3.98], [9.486, 9.356, 7.915], [5.893, 7.577, 3.34]]}}, "run_times": ["melt and quench on the learned potential PET-MAD-S 1.6 (with VASP's single points, to correct its pressure), 6 runs (97 to 102 atoms): 1,851 to 4,081 s each on 16 vCPUs (AMD EPYC, Intel Xeon).", "r²SCAN+rVV10 relaxation in VASP, 6 runs (97 to 102 atoms): 683 to 1,106 s each on 16 vCPUs (AMD EPYC, Intel Xeon).", "r²SCAN response to a field in VASP, 4 runs (97 to 102 atoms): 1,277 to 2,495 s each on 16 vCPUs (AMD EPYC, Intel Xeon).", "r²SCAN+rVV10 force constants in VASP, 4 runs (97 to 102 atoms): 1,308 to 2,724 s each on 16 vCPUs (AMD EPYC, Intel Xeon).", "r²SCAN+rVV10 elastic constants in VASP, 6 runs (97 to 102 atoms): 2,278 to 3,522 s each on 16 vCPUs (AMD EPYC, Intel Xeon).", "HSE06 levels in VASP, 4 runs (97 to 102 atoms): 245 to 723 s each on 16 vCPUs (AMD EPYC, Intel Xeon).", "r²SCAN optical spectrum in VASP, 4 runs (97 to 102 atoms): 1,899 to 2,306 s each on 16 vCPUs (AMD EPYC)."]}